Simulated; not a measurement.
{"formula": "SiO2", "space_group": "C2/c", "property": "point defect", "of": {"defect": "interstitial Si"}, "method": {"name": "r²SCAN supercell at one k-point, searched from several starting structures in PBEsol, corrected for its size, and set against HSE06's band edges", "program": "VASP 6.6.1, with our DFT code for the band edges and the permittivity, and pydefect 0.10.1 for the correction", "known_error": "This sort of defect wasn't checked systematically, but donors' levels deeper than 0.1 eV were 0.4 eV from measured ones on average, and anion vacancies' 0.6 eV; formation energies were 0.5 eV off for Schottky and Frenkel pairs, nearly all in halides, and a like calculation of neutral oxygen vacancies was 0.8 eV off."}, "notes": ["Charges from +4 to −2 were calculated, in a supercell of 72 atoms whose images lie 9.7 Å apart. There, at one mean-value k-point, away from Γ, VASP relaxed 30 defect structures with PBEsol, and then, with r²SCAN, the best at each charge that the defect held. A relaxation stops, often at its first step in the second functional, once it is predicted to gain under 4 meV more in the first or 8 meV in the second, and that gain is counted. One that runs out of steps may have up to 50 meV left. The size correction (after Kumagai and Oba) uses a static permittivity of 4.2 to 4.6 by axis.", "The remaining notes are on the crystal's structure and ground state.", "The gap in r²SCAN is typically 20 to 30% too narrow, by our tests."], "caution": "Some of these results are doubtful; see the notes after them.", "values": {"host_band_gap_eV": 7.77, "stable_charges": [4, 2, 0, -1, -2], "further_charges_may_be_stable": true, "transition_levels": [{"charges": "+4/+2", "above_valence_band_eV": 1.41, "below_conduction_band_eV": 6.37}, {"charges": "+2/0", "above_valence_band_eV": 4.08, "below_conduction_band_eV": 3.7}, {"charges": "0/-1", "above_valence_band_eV": 5.39, "below_conduction_band_eV": 2.38}, {"charges": "-1/-2", "above_valence_band_eV": 6.39, "below_conduction_band_eV": 1.38}], "formation_energy_with_fermi_level_at_valence_band_top_eV": {"+4": -5.25, "+3": -3.75, "+2": -2.44, "+1": 1.74, "0": 5.71, "-1": 11.1, "-2": 17.49}, "formation_energy_with_fermi_level_in_mid_gap_eV": 5.33, "growth_for_these_energies": {"favours_the_defect": "most", "chemical_potentials_from_elements_at_0_K_eV": {"Si": 0.0}, "in_equilibrium_with": ["elemental Si"]}, "opposite_growth": {"chemical_potentials_from_elements_at_0_K_eV": {"Si": -6.86}, "in_equilibrium_with": ["O₂ gas at 1000 K and 1 bar"], "adds_to_formation_energy_eV": 6.86}, "unpaired_electrons": {"+4": 0, "+2": 0, "0": 0, "-1": 1, "-2": 0}, "capture_of_a_carrier": {"charge_before": 0, "captures": "hole", "zero_phonon_line_eV": 3.97, "relaxation_energy_eV": 1.48, "mean_phonon_energy_meV": null, "huang_rhys_factor": null, "classical_barrier_to_nonradiative_capture_eV": null, "emission_peak_if_radiative_eV": 2.48, "emission_width_at_300_K_eV": 0.83}}, "structure": {"cell": {"a": 13.786, "b": 4.867, "c": 8.708, "beta": 128.84}, "sites": [["Si", "4e", 0, 0.0317, 0.25], ["Si", "8f", 0.1666, 0.2518, 0.1533], ["O", "8f", 0.0638, 0.2249, 0.1853], ["O", "8f", 0.1059, 0.1607, 0.9315], ["O", "8f", 0.2121, 0.4331, 0.6867]], "relaxed_in": "r²SCAN", "starting_structure": "a measured one from the Crystallography Open Database"}, "ground_state": {"method": "r²SCAN", "program": "our DFT code", "energy_above_hull_meV_per_atom": 0, "magnetic_order": "none"}, "notes_on_the_results": {"notes": ["Aligned by the mean electrostatic potential, HSE06's valence-band top lies 0.88 eV below r²SCAN's, and its conduction-band bottom 0.30 eV above r²SCAN's, whose gap is 6.60 eV with the supercell's settings. Unless it is said below, a deep level stays put while those edges move, so its depth changes by that edge's shift.", "The level (+4/+2) takes more than one electron at once, but there the charge +3 lies 0.10 eV higher, so near that a negative U isn't shown. The level (+2/0) takes more than one electron at once (negative U), and there the charge +1 lies 0.11 eV higher.", "At a charge of +2, it has 3 O at 1.85 to 2.09 Å. At a charge of +4, it has 4 O at 1.67 Å. At a charge of 0, it has 1 O at 1.66 Å, and one O atom has moved 1.3 Å off its site. At a charge of −1, with one unpaired electron and 69% of the atoms' spin on one Si, it has 1 O at 1.65 Å, and one O atom has moved 2.2 Å off its site. At a charge of −2, it has 1 O at 1.74 Å, and one O atom has moved 2.2 Å off its site.", "At a charge of 0 the defect can capture a hole from the valence-band top, which frees 3.97 eV. The atoms then rearrange, by 19.2 amu^½ Å in mass-weighted distance, and give 1.48 eV to phonons, so the emission peaks at 2.48 eV. Of that relaxation, 0.40 eV is the correction for the cell's size, mostly for the ions' polarisation beyond it. The motion and its forces are only those within the cell. An atom moves by 1.5 Å or more, so that distance is too long if a like site lies nearer. By the forces that set off that motion, the phonons' mean energy is 74 meV, and so the Huang–Rhys factor is 20. That makes the band 0.78 eV wide at half its height in the cold, and 0.83 eV at 300 K. The two states' parabolas cross 1.0 eV up, which is the classical barrier to capture without light. Any error in HSE06's gap passes into these energies. This capture is at the level (+1/0), 3.97 eV above the valence-band top and 3.80 eV below the conduction-band bottom. That isn't among the levels above, since the state at a charge of +1 misses being stable by 0.11 eV where it comes nearest. In that state, with one unpaired electron and 60% of the atoms' spin on one Si, it has 2 O at 1.89 to 2.05 Å. One pair of parabolas doesn't describe so long a move, so the phonons' energy, the Huang–Rhys factor and the barrier can't be trusted. The hole is taken from its band's edge, though by this method it first traps itself in this crystal, by 0.71 eV, which would lower the zero-phonon line by as much. In our tests in GaN, this method's emission peaks were 0.15 to 0.9 eV too low.", "At a charge of −2 at least one starting structure didn't settle, or rearranged the whole cell, and is left out.", "O₂ is taken as no richer than at 1000 K and 1 bar, and all else is at 0 K. With the Fermi level less than 1.31 eV above the valence-band top its energy is below zero, so it would form until it had pushed the Fermi level back.", "The size correction reaches 7.7 eV, so the energy at a charge of +4, +3 and +2 is less sure. Each charge's spin was chosen at a k-point that splits degenerate levels, and in PBEsol unless another came close there, so a higher one may be the true one. Only its likeliest places were calculated, so a lower one may have been missed. Only the nearest neighbours are listed, so longer bonds may be left out. HSE06 often makes so wide a gap too narrow, by a few tenths of an eV or, in the widest, by over 2 eV, so levels may lie further from one edge or both than is given, and one just inside the true gap may be missed. The edges' error also passes into the formation energies of charged states, and of those with a shallow or localised carrier.", "Another form of this crystal is 2 meV per atom lower, so this one may be unstable to a distortion that this supercell can't hold."]}, "run_times": {"this_property": ["Our DFT code, r²SCAN single point (18 atoms, 45 k-points): 8 s on 4 vCPUs (AMD EPYC).", "Our DFT code, HSE06 single point with band energies (18 atoms, 30 k-points, bands at 1 k-point): 49 s on 16 vCPUs (AMD EPYC).", "Our DFT code, r²SCAN single point with band energies (18 atoms, 108 k-points, bands at 4 k-points): 11 s on 4 vCPUs (AMD EPYC).", "Our DFT code, r²SCAN DFPT Γ-point phonons, permittivity and Born charges with their ground state (18 atoms, 45 k-points, further k-points of its own for the field's response): 22 s on 16 vCPUs (AMD EPYC).", "pydefect, finite-size charge corrections, 32 runs: 2 to 5 s each on 4 vCPUs (Intel Xeon), summing to 87 s.", "Its runs, timed or not, include those on the perfect crystal, and any on an element, but not those behind its hull of competing phases."]}}